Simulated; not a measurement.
{"formula": "MgPd14Ag", "space_group": "Amm2", "property": "Bader charges", "method": {"name": "r²SCAN, with Bader's analysis of the density", "program": "our DFT code", "known_error": "In our tests on over 100 crystals, our DFT code's and VASP's mean charges of an element differed by 0.01 e in the median, and by about 0.3 e at most, in perchlorates, where our DFT code's match a calculation with all the electrons."}, "notes": ["Sites are numbered by element in the order of the structure's list, and are given only where an element's atoms differ by 0.05 e or more.", "A Bader charge is not an oxidation state: in a salt it's usually smaller, and in an alloy it also counts how the atoms share the space.", "Our own script averages the atoms' charges, and gives any maximum of the density on a bond between two like atoms of a non-metal or metalloid to those atoms.", "Electrons between the atoms, as in an electride, count as an atom's unless the density has a maximum there."], "caution": "The crystal's structure or ground state is in some doubt; see the notes after the results.", "values": {"mean_charges_e": {"Mg": 1.62, "Pd": -0.11, "Ag": -0.04}, "charges_of_unlike_sites_e": {"Pd1": 0.0, "Pd2": 0.0, "Pd3": -0.15, "Pd4": -0.03, "Pd5": -0.29, "Pd6": -0.01, "Pd7": -0.15}, "mean_basin_volumes_Å3": {"Mg": 5.4, "Pd": 15.8, "Ag": 16.0}}, "structure": {"cell": {"a": 9.123, "b": 5.538, "c": 9.589}, "sites": [["Mg", "2a", 0, 0, 0], ["Pd", "2b", 0.5, 0, 0.1682], ["Pd", "2b", 0.5, 0, 0.6681], ["Pd", "4c", 0.2482, 0, 0.8341], ["Pd", "4c", 0.2504, 0, 0.3331], ["Pd", "4d", 0, 0.2492, 0.249], ["Pd", "4e", 0.5, 0.2498, 0.9179], ["Pd", "8f", 0.2502, 0.2487, 0.0838], ["Ag", "2a", 0, 0, 0.4992]], "relaxed_in": "r²SCAN", "starting_structure": "a calculated one from the Alexandria database"}, "ground_state": {"method": "r²SCAN", "program": "our DFT code", "energy_above_hull_meV_per_atom": 27, "magnetic_order": "ferromagnetic", "kind_of_order_is_decided_in_this_method": false}, "notes_on_the_results": {"notes": ["The remaining notes are on the crystal's structure and ground state.", "The magnetic order is undecided, since the lowest states are too close to rank with confidence. DFT often gives a metal weak moments that the real one lacks, so this one's may not be real."]}, "run_times": {"this_property": ["Our DFT code, r²SCAN single point with Bader charges (16 atoms, 960 k-points, spin-polarised): 9.6 min on 16 vCPUs (Intel Xeon)."]}}